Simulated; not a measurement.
{"formula": "ZrRhPtAu", "space_group": "Pmmm", "property": "plasma frequency and Fermi velocity", "method": {"name": "r²SCAN", "program": "The DFT code and BoltzTraP2 26.3.1", "known_error": "In our tests on 28 metals, its plasma frequencies missed the measured ones by 13% in the median and were mostly too high, most of all in the magnets Fe and FeSn, at 1.7 and 2.6 times the measured."}, "notes": ["BoltzTraP2 interpolated the bands from 468 irreducible k-points. The sums over the Fermi surface are at 300 K, without spin–orbit coupling. The plasma frequency is Drude's, unscreened. All electrons are taken to have one mean free path λ, which isn't calculated. Correlations that make electrons heavier are left out."], "values": {"plasma_frequency_eV": 2.51, "rms_fermi_velocity_1e5_m_per_s": 6.47, "resistivity_times_mean_free_path_1e-16_ohm_m2": 57.7, "lowest_plasma_frequency_eV": 2.3, "highest_plasma_frequency_eV": 2.76, "resistivity_times_mean_free_path_along_best_axis_1e-16_ohm_m2": 46.4, "resistivity_times_mean_free_path_along_worst_axis_1e-16_ohm_m2": 69.8}, "structure": {"cell": {"a": 3.84, "b": 4.057, "c": 4.205}, "sites": [["Zr", "1a", 0, 0, 0], ["Rh", "1f", 0.5, 0.5, 0], ["Pt", "1d", 0.5, 0, 0.5], ["Au", "1g", 0, 0.5, 0.5]], "relaxed_in": "r²SCAN", "starting_structure": "a calculated one from the Alexandria database"}, "ground_state": {"method": "r²SCAN", "program": "dft", "energy_above_hull_meV_per_atom": 1, "magnetic_order": "none"}, "notes_on_the_results": {"notes": ["The plasma frequency is 2.76 eV along c, 2.45 along b and 2.30 along a, with a root mean square of 2.51. On their own k-mesh, these sums have 0.094 states per eV and atom at the Fermi level.", "The resistivity times λ is 46.4 × 10⁻¹⁶ Ω m² along c, 62.0 along b and 69.8 along a, with a harmonic mean of 57.7."]}, "run_times": {"this_property": ["r²SCAN single point with band energies, 3 runs (4 atoms, 672 k-points): from 12 s (bands at 200 k-points) to 16 s (bands at 468 k-points) on 4 vCPUs (AMD EPYC), summing to 43 s.", "BoltzTraP2, band interpolation and Boltzmann transport, 2 runs (4 atoms, 5 bands): 10 s (468 irreducible k-points) and 11 s (200 irreducible k-points) on 4 vCPUs (AMD EPYC).", "Together these used 4.3 vCPU-minutes."]}}